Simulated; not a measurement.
{"formula": "Co3Pa(BO3)4", "space_group": "C2", "property": "band gap", "method": {"name": "HSE06, without phonons or spin–orbit coupling, but for the values that name the coupling", "program": "dft", "known_error": "In our tests on 44 magnetic insulators of 3d metals, HSE06 missed the measured gap, mostly an edge of absorption, by 0.7 eV on average, and was usually too wide."}, "notes": ["Whether the gap is direct is judged in the zone of the magnetic cell, which is twice as large as the crystal's primitive cell and folds its bands.", "That is with the moments along c, and is only an estimate, since a magnet's band edges may be other states in the two methods.", "The remaining notes are on the crystal's structure and ground state.", "Few compounds of Pa have been made, so a missing competing phase is likelier than usual.", "r²SCAN+U can choose the wrong magnetic order, or give one to a crystal that really has none.", "With a U, an order of the d orbitals can distort a crystal far more than it really does."], "caution": "The crystal's structure or ground state is in some doubt; see the notes after the results.", "structure": {"cell": {"a": 7.899, "b": 9.293, "c": 6.025, "beta": 114.28}, "sites": [["Co", "2a", 0, 0, 0], ["Co", "4c", 0.2144, 0.3328, 0.5309], ["Pa", "2a", 0, 0.5973, 0], ["B", "2b", 0, 0.0534, 0.5], ["B", "2b", 0, 0.6042, 0.5], ["B", "4c", 0.2249, 0.2868, 0.0524], ["O", "2b", 0, 0.1985, 0.5], ["O", "2b", 0, 0.4619, 0.5], ["O", "4c", 0.06, 0.9795, 0.3448], ["O", "4c", 0.0847, 0.6752, 0.3718], ["O", "4c", 0.1658, 0.3893, 0.1685], ["O", "4c", 0.1755, 0.8256, 0.0783], ["O", "4c", 0.216, 0.1386, 0.0657]], "relaxed_in": "r²SCAN+U (U = 2.3 eV on Co)", "starting_structure": "a calculated one from the Alexandria database"}, "values": {"band_gap_eV": 2.01, "gap_type": "direct", "least_direct_gap_eV": 2.01, "band_gap_with_spin_orbit_eV": 1.99, "sizes_of_the_largest_moments_within_atomic_spheres_μB": {"Co": 3.11, "O": 0.1}}, "ground_state": {"method": "r²SCAN+U", "program": "dft", "energy_above_hull_meV_per_atom": 117, "band_gap_eV": 1.02, "band_gap_with_spin_orbit_eV": 1.0, "magnetic_order": "antiferromagnetic", "kind_of_order_is_decided_in_this_method": false}, "notes_on_the_results": {"notes": ["The gap with spin–orbit coupling is HSE06's, less the 0.02 eV that the coupling takes from the gap in r²SCAN+U on this structure.", "The remaining notes are on the crystal's structure and ground state.", "The crystal's relaxation began in space group R32 with 20 atoms in the primitive cell, and didn't keep that symmetry."]}, "run_times": {"this_property": ["HSE06 single point with band energies (40 atoms, 30 k-points, bands at 4 k-points, spin-polarised): 17 min on 32 vCPUs (Intel Xeon)."]}}